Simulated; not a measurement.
{"material": "amorphous Ta₀.₈Zn₀.₂O₂.₂ on GaN", "family": "amorphous insulators on GaN and silicon carbide", "design": {"channel": "GaN", "host": "Ta", "guest": "Zn", "share": 0.2, "nitrogen": 0}, "what": "band alignment of amorphous Ta₀.₈Zn₀.₂O₂.₂ on GaN(0001)", "method": "The line-up is the mean of 10 stacks in r²SCAN, and the insulator's edges are the median of 6 vibrating cells in dielectric-dependent PBE0. All were quenched with the learned potential PET-MAD. The channel's edges are HSE06's, with spin–orbit coupling. The code is our DFT code, but for the channel's lattice and spin–orbit shift and the permittivity, which are VASP's. The interfaces are abrupt, with no interlayer. A stack has a gap if r²SCAN gives it over 0.3 eV at its one k-point. The others are averaged in, and the barriers are unsound if they are the majority. The optical permittivity is from r²SCAN in VASP.", "check_against_measurements": {"summary": "Barriers for holes were compared with 18 photoemission values from three groups, mostly of simple oxides on GaN. A change of insulator within one group's values was 0.63 eV off, against 1.03 eV for predicting no change, but among the metal oxides alone it was hardly better than predicting no change. Barriers for electrons failed the same check (1.6 eV off, no better than no change), and oxynitrides, the interface's own dipole and the other properties are unchecked.", "properties": {"barrier for holes": {"bar": "missed, with an error in a change of 0.63 eV, where 0.5 was allowed and predicting no change gives 1.03", "least_change_taken_as_resolved": "0.65 eV"}}, "failed": {"barrier for electrons": "an error in a change of 1.63 eV, against a bar of 0.50 and 1.60 for predicting no change"}}, "known_limit": "Against 12 measured cases on GaN and SiC, ten of this method's conduction edges were within about 0.8 eV, as often high as low. MgO's was about 3 eV too low, and that of an oxide of Al and Ti 1.5 eV too high. So a change in the barrier for electrons between insulators was no better than predicting none.", "caveats": ["By our own rule, a cell is partly crystallised if its cations' strongest Bragg peak is over half a perfect crystal's. Glassy ones have 0.15 to 0.4 of it, and some lie between.", "The hybrid's gaps of these glasses can miss those of real films by about 2 eV either way. Silica's is 9.9 eV against a measured 8.9 (Afanas'ev and Stesmans, 2000), and MgO's barriers on GaN are 2.3 eV for holes and 0.1 for electrons, against a measured 1.2 and 2.8 (Supardan and colleagues, 2019)."], "against_photoemission": "This very pair wasn't compared. In the check's Ta₂O₅ on GaN, the insulator's conduction edge over the channel's valence edge is 0.78 eV above one group's measured value, and the barrier for holes is 0.44 eV above one group's measured value. This design may miss by another amount.", "percent_of_stacks_with_a_gap": 100.0, "channel_gap_ev": 3.154, "values": {"electron_barrier_ev": 1.457, "hole_barrier_ev": 1.047, "insulator_gap_ev": 5.658, "density_g_cm3": 6.853, "optical_permittivity": 3.922}, "standard_errors_of_sampling": {"electron_barrier_ev": 0.094, "hole_barrier_ev": 0.096, "insulator_gap_ev": 0.149, "density_g_cm3": 0.131, "optical_permittivity": 0.085}, "partly_crystallised_but_counted_with_the_rest": {"stacks": "0 of 10", "cells_of_the_glass": "0 of 6"}, "definitions": "The barrier for holes is the channel's valence edge less the insulator's, and that for electrons is the insulator's conduction edge less the channel's. By our own rule, the glass's valence edge passes over one filled level for every 20 anions, which in oxides usually puts it 0.2 to 0.7 eV under the highest, and with nitrogen can put it further. Its conduction edge passes over up to as many empty levels that are spread over fewer than ten atoms.", "run_times": ["r²SCAN and HSE06 on the channel's crystal in our DFT code (4 atoms): 11 s on 16 vCPUs (Intel Xeon).", "melt, quench and vibrations of the glass with PET-MAD, 6 runs (96 atoms): 1,755 to 1,874 s each on 4 vCPUs (AMD EPYC).", "r²SCAN relaxation of the glass in our DFT code, 6 runs (96 atoms): 202 to 1,377 s each on 16 vCPUs (Intel Xeon).", "levels of the glass in our DFT code, once with HSE06 and twice with dielectric-dependent PBE0, 6 runs (96 atoms): 264 to 570 s each on 16 vCPUs (Intel Xeon).", "melt and quench of the insulator on the channel with PET-MAD, 10 runs (289 atoms): 1,245 to 1,993 s each on 16 vCPUs (AMD EPYC).", "r²SCAN relaxation of the stack in our DFT code, 10 runs (379 atoms): 379 to 1,254 s each on 16 vCPUs (Intel Xeon)."]}